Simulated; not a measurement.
{"material": "amorphous W₅₉Cu₄₁", "nominal_atomic_percent": {"Cu": 41.0, "W": 59.0}, "how_its_cells_were_made": "The learned potential PET-MAD-S 1.6 cooled 6 melts of about 100 atoms (starting temperature 2300 to 2800 K) at 18 to 60 K/ps, with its pressure corrected to DFT's, to 45% of their starting temperature, and then to 300 K in a few ps. VASP, in r²SCAN at one k-point, without spin, then relaxed each glass's atoms and volume at 0 K. So fast a quench leaves more disorder than a real glass has, and the composition may really crystallise or unmix.", "cells": 5, "density": {"method": "The volume that VASP's r²SCAN gave after the learned potential's quench.", "known_error": "Against 31 measured amorphous metals it was 3% high on average, and its root-mean-square error in a change was 9%.", "g_per_cm3": 15.4}, "resistivity": {"method": "Calculated by the Kubo–Greenwood formula, in r²SCAN without spin, by our plane-wave PAW DFT code, at 500 eV on a shifted 3×3×3 mesh. The formula's delta function is broadened to a half-width of 0.1 eV at 1/e of its height. The cells' conductivities are averaged over the axes and then over the cells. The structure is VASP's relaxed one, with no thermal motion, so the temperature enters only by the Fermi function. Spin–orbit coupling, localisation beyond the cell, and a real sample's impurities, voids and surfaces are left out.", "known_error": "It narrowly missed our bar on 93 measured amorphous metals with under 40% of Mn, Fe and Co. It was about 10% low on average, and the root-mean-square error of the logarithm was 26% (32% among films), against 53% for one constant. By a split made afterwards, the 71 that are based on transition metals give 21% against 28%, with 83% of clearly different pairs in the right order, where our bar is 85%. All ten that measure over 300 µΩ cm came out at 0.4 to 0.7 of that. Only one of the 93 held nitrogen, and none was a boride or phosphide of an early transition metal.", "numerical_tests": "In tests on other cells, a 4×4×4 mesh moved seven resistivities by −2 to +7%. In PBEsol, 200 atoms moved three glasses' by about 1%, and raised a better conductor's by 19%. Our own sum on VASP's matrix elements agreed within 3% in three cells, in r²SCAN and PBEsol.", "cautions": ["Some of these results are doubtful; see the notes after them."], "at_300_k_microohm_cm": 154.0, "its_standard_error_over_the_cells": 4.0, "by_cell_microohm_cm": {"1": 159.0, "2": 164.0, "3": 156.0, "4": 154.0, "5": 139.0}, "at_other_broadenings_microohm_cm": {"0.05 eV": 171.0, "0.2 eV": 149.0, "0.4 eV": 142.0}, "notes_on_the_results": {"cautions": ["In cells 1, 2, 3 and 4, the program found no broadening at which the conductivity is level at 300 K.", "Among the checked alloys that were calculated at 100 to 200 µΩ cm, one constant did as well as this method (22%), so a small difference from another such alloy may not be real."]}}, "thermal_conductivity": {"method": "The electrons' part is from the same Kubo–Greenwood sums, in r²SCAN without spin, by our plane-wave PAW DFT code. The vibrations' part is by the harmonic theory of Allen and Feldman, in r²SCAN without spin, by our plane-wave PAW DFT code. That relaxed the atoms of cells 1 and 2 again, and found the force constants by perturbation theory, at 500 eV and Γ with the levels smeared by 0.2 eV. They were interpolated to 4×4×4 wavevectors, and the theory's delta function was given a standard deviation of 0.48 to 0.5 meV. The structure is frozen at every temperature. Anharmonicity and the long free paths of sound waves are left out.", "known_error": "It failed our check on 17 totals from laboratories, with a root-mean-square error of the logarithm of 44%, against 42% for a guess from one resistivity for all. Without one paper's three Fe–Sn films, whose values are indirect, those are 27 and 39%. By a split made afterwards, the seven non-magnetic ones, all bulk glasses of Zr or Pd, give 9 and 15%, but are too few to judge by. The electrons' part has the resistivity's error. In five non-magnetic glasses the vibrations' part was 0.4 to 0.8 of what the measured total leaves after the Wiedemann–Franz law. Only room temperature was compared.", "total_at_300_k_w_per_m_k": 5.43, "electrons_part_at_300_k_w_per_m_k": 4.86, "their_lorenz_number_v2_per_k2": 2.49e-08, "vibrations_part_at_300_k_w_per_m_k": 0.57, "total_by_temperature_w_per_m_k": {"100 K": 2.04, "150 K": 2.91, "200 K": 3.75, "250 K": 4.59, "300 K": 5.43, "400 K": 7.12, "500 K": 8.83, "600 K": 10.5}}, "thermopower": {"method": "The same Kubo–Greenwood sums, in r²SCAN without spin, by our plane-wave PAW DFT code.", "known_error": "It isn't converged in the mesh or the broadening, and halving or doubling that flipped its sign in about a third of 270 alloys. In three papers' nine glasses, eight of them based on Ca or Ga, its sign was right, and its root-mean-square error was 4 µV/K, against 6 for guessing zero. It didn't follow their changes with composition.", "at_300_k_microvolt_per_k": -0.4, "its_standard_error_over_the_cells": 2.0, "at_other_broadenings_microvolt_per_k": {"0.05 eV": -0.6, "0.2 eV": 0.2}}, "density_of_states": {"method": "Our sums over the same levels, in r²SCAN without spin, by our plane-wave PAW DFT code, each broadened by exp(−x²/s²) with s = 0.15 eV, and counting both spins.", "known_error": "It wasn't checked against measurements. A measured Sommerfeld coefficient is larger than the bare one, by the electrons' coupling to vibrations and spins.", "at_the_fermi_level_per_ev_and_atom": 0.58, "bare_sommerfeld_coefficient_mj_per_k2_and_mole_of_atoms": 1.4, "by_depth_below_the_fermi_level_per_ev_and_atom": {"0.5 eV": 0.73, "1 eV": 0.85, "1.5 eV": 0.96, "2 eV": 1.18, "2.5 eV": 1.63, "3 eV": 1.92, "3.5 eV": 2.0, "4 eV": 2.02, "4.5 eV": 1.35, "5 eV": 0.96, "5.5 eV": 0.96, "6 eV": 0.42, "6.5 eV": 0.22, "7 eV": 0.13, "7.5 eV": 0.16, "8 eV": 0.07}}, "thermodynamics": {"method": "Our harmonic sums over the modes of cells 1 and 2, in r²SCAN without spin, by our plane-wave PAW DFT code, at constant volume and with no part for electrons or spins.", "known_error": "They weren't checked against measurements. They leave out anharmonicity, expansion, the glass transition and the configurational entropy.", "heat_capacity_j_per_g_k": {"100 K": 0.125, "150 K": 0.153, "200 K": 0.166, "250 K": 0.172, "300 K": 0.176, "400 K": 0.18, "500 K": 0.182, "600 K": 0.183}, "vibrational_entropy_at_300_k_j_per_k_and_mole_of_atoms": 36.1, "zero_point_energy_mev_per_atom": 28.3}, "notes_on_the_results": {"remarks": ["1 of the 6 melts showed Bragg peaks at first, and ended amorphous only when cooled again, faster.", "One melt gave no relaxation. The relaxation stalled."]}, "run_times": ["r²SCAN ground state and Kubo–Greenwood sums in our DFT code, 5 runs (98 to 102 atoms): 291 to 352 s each on 16 vCPUs (AMD EPYC).", "r²SCAN relaxation, perturbation theory and Allen–Feldman sums in our DFT code, 2 runs (98 to 102 atoms): 817 to 944 s each on 16 vCPUs (AMD EPYC)."]}